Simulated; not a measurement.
{"formula": "MgGeSiO5", "space_group": "C2/c", "property": "effective masses", "method": {"name": "r²SCAN without spin–orbit coupling or phonons, as the bare bands' conductivity masses, averaged over each edge's carriers at 300 K", "program": "The DFT code and BoltzTraP2 26.3.1", "known_error": "We have no test on bands as narrow as its holes', whose masses depend strongly on the functional, and whose real carriers often hop as small polarons, while in our tests the electrons' masses of 12 semiconductors were 8% off HSE06's."}, "notes": ["A carrier's mass is the harmonic mean over directions.", "The distance to the next band is the least at one k-point, among the states within 0.1 eV of the edge.", "Coordinates of k are in the reciprocal axes of the conventional cell.", "The remaining notes are on the crystal's structure and ground state.", "The gap in r²SCAN is typically 20 to 30% too narrow, by our tests."], "values": {"electron_mass_mₑ": 0.4, "electron_masses_by_direction_mₑ": {"normal to the bc plane": 0.38, "along c": 0.4, "along b": 0.42}, "electron_density_of_states_mass_mₑ": 0.39, "effective_density_of_conduction_states_at_300_K_per_cm3": 6.2e+18, "conduction_bottom_at": "Γ", "distance_to_the_next_conduction_band_eV": 1.78, "hole_mass_mₑ": 3.0, "hole_masses_by_direction_mₑ": {"normal to the bc plane": 1.4, "along c": 5.0, "along b": 21}, "hole_density_of_states_mass_mₑ": 8.5, "effective_density_of_valence_states_at_300_K_per_cm3": 6.2e+20, "valence_top_at": "zone-boundary point k = (0.5, 0.5, 0)", "distance_to_the_next_valence_band_eV": 0.38}, "structure": {"cell": {"a": 6.993, "b": 8.044, "c": 6.833, "beta": 117.78}, "sites": [["Mg", "4e", 0, 0.3115, 0.25], ["Ge", "4a", 0, 0, 0], ["Si", "4e", 0, 0.65, 0.25], ["O", "4e", 0, 0.0703, 0.25], ["O", "8f", 0.0257, 0.2366, 0.5658], ["O", "8f", 0.1942, 0.4872, 0.8606]], "relaxed_in": "r²SCAN", "starting_structure": "a calculated one from the Alexandria database"}, "ground_state": {"method": "r²SCAN", "program": "dft", "energy_above_hull_meV_per_atom": 47, "magnetic_order": "none"}, "run_times": {"this_property": ["r²SCAN single point with band energies, 5 runs (16 atoms, 63 k-points): from 9 s (bands at 106 k-points) to 16 s (bands at 320 k-points) on 16 vCPUs (AMD EPYC), summing to 61 s.", "BoltzTraP2, band interpolation and Boltzmann transport (16 atoms, 3 bands, 611 irreducible k-points): 9 s on 4 vCPUs (Intel Xeon).", "Together these used 17 vCPU-minutes."]}}